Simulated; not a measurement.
{"formula": "Mn5Fe5Si6", "space_group": "Amm2", "property": "plasma frequency and Fermi velocity", "method": {"name": "r²SCAN", "program": "The DFT code and BoltzTraP2 26.3.1", "known_error": "In our tests on 28 metals, its plasma frequencies missed the measured ones by 13% in the median and were mostly too high, most of all in the magnets Fe and FeSn, at 1.7 and 2.6 times the measured."}, "notes": ["BoltzTraP2 interpolated the bands from 464 irreducible k-points. The sums over the Fermi surface are at 300 K, without spin–orbit coupling. The plasma frequency is Drude's, unscreened. All electrons are taken to have one mean free path λ, which isn't calculated. Correlations that make electrons heavier are left out.", "These are the figures of the magnetic order that is given, and can change much with that order.", "The remaining notes are on the crystal's structure and ground state.", "r²SCAN puts the magnetic metals Cr, Fe and Co too low in energy beside many of their compounds, so one that has been made can seem unstable, most of all where that element is among its competing phases.", "r²SCAN can give a metal moments that are too large, or that the real one lacks, and can choose the wrong order."], "structure": {"cell": {"a": 4.766, "b": 12.017, "c": 6.709}, "sites": [["Mn", "2a", 0, 0, 0], ["Mn", "8f", 0.2496, 0.165, 0.2717], ["Fe", "2b", 0.5, 0, 0.5679], ["Fe", "4d", 0, 0.1266, 0.6441], ["Fe", "4e", 0.5, 0.1225, 0.8978], ["Si", "2a", 0, 0, 0.3781], ["Si", "2b", 0.5, 0, 0.1772], ["Si", "4d", 0, 0.1993, 0.9676], ["Si", "4e", 0.5, 0.2002, 0.5738]], "relaxed_in": "r²SCAN", "starting_structure": "a calculated one from the Alexandria database"}, "values": {"plasma_frequency_eV": 3.05, "rms_fermi_velocity_1e5_m_per_s": 2.99, "resistivity_times_mean_free_path_1e-16_ohm_m2": 20.6, "lowest_plasma_frequency_eV": 2.62, "highest_plasma_frequency_eV": 3.52, "resistivity_times_mean_free_path_along_best_axis_1e-16_ohm_m2": 15.8, "resistivity_times_mean_free_path_along_worst_axis_1e-16_ohm_m2": 27.0, "spin_polarisation_of_current_percent": 74}, "ground_state": {"method": "r²SCAN", "program": "dft", "energy_above_hull_meV_per_atom": 93, "magnetic_order": "ferromagnetic"}, "notes_on_the_results": {"notes": ["The plasma frequency is 3.52 eV along a, 2.93 along c and 2.62 along b, with a root mean square of 3.05.", "The resistivity times λ is 15.8 × 10⁻¹⁶ Ω m² along a, 22.1 along c and 27.0 along b, with a harmonic mean of 20.6.", "The mean plasma frequency is 2.84 eV for the majority spin and 1.10 eV for the minority spin, which add in squares. In these sums the two spins have 0.14 and 0.33 states per eV and atom, with root-mean-square velocities of 5.07 and 1.30 × 10⁵ m/s. With one relaxation time, the current's spin polarisation is 74%, in favour of the majority spin.", "The remaining notes are on the crystal's structure and ground state.", "Another structure of this formula, one from the Materials Project in space group Amm2 too but with its atoms arranged differently, lies 83 meV per atom below the crystal."]}, "run_times": {"this_property": ["r²SCAN single point with band energies, 6 runs (16 atoms, 480 k-points, spin-polarised): from 34 s (bands at 79 k-points) to 1.7 min (bands at 320 k-points) on 16 vCPUs (AMD EPYC), summing to 6.9 min.", "BoltzTraP2, band interpolation and Boltzmann transport, 3 runs (16 atoms, 17 bands): from 7 s (79 irreducible k-points) to 8 s (195 irreducible k-points) on 4 vCPUs (AMD EPYC), summing to 22 s.", "Together these used 1.9 vCPU-hours."]}}